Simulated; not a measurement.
{"property": "how strain changes a hop's barrier", "host": "zircon-type HfSiO4", "formula": "HfSiO4", "defect": "an interstitial Zr", "symbol": "Zr_i", "method": "Plane-wave PAW DFT, in a supercell of 180 sites with one k-point away from Γ, Gaussian smearing of 0.01 eV and no symmetry, at 0 K and without vibrations, dispersion or spin–orbit coupling. The starts are the lowest form and the highest saddle of the lowest path for long-range travel that a search with elastic bands had found in r²SCAN, without strain and with an older build. r²SCAN relaxed the atoms to 0.005 eV/Å without strain, and to 0.01 at each strain of the series. The saddle, to twice those forces, came from a minimum-mode search that tested its curvature and order once but not its ends, and was mostly followed by relaxations across that mode and our own Newton steps along it. HSE06 and PBEsol each moved the atoms again, without strain. Each method has its own lattice and elastic constants, and its cutoff's middle is 570 eV in r²SCAN, 510 eV in HSE06 and 510 eV in PBEsol. Each relaxed cell was searched for lower electronic states. A strained one starts from the unstrained structure and magnetic order, so another form may come lower under strain. Dipoles come from the stress less the perfect supercell's, averaged over the defect's own symmetry. Charged formation energies have Kumagai and Oba's correction, with r²SCAN's static permittivity and its slope in the strain. Their dipoles take the band edge's own slope, in place of the program's estimated offset. A barrier is a plain difference of energies.", "known_error": "This kind missed its check against measurements. The main methods missed five measured migration volumes, all small, by 93% of their mean size on average. Only one was in a host with a gap, germanium, where r²SCAN has the right sign but over twice the size. No saddle's anisotropy was checked. A migration volume can depend on the supercell's size, mostly in oxides and Ge. In r²SCAN a larger supercell changed 13 of 77 migration volumes by over 10% and 0.5 Å³, with a median of 19% among those. Ten of them were among the 32 in oxides, and two among the five in Ge.", "definitions": "Strain and stress are positive in tension. The conventional cell's a lies along x and its b in the plane of x and y, and tensors are listed as xx, yy, zz, yz, xz and xy. The elastic dipole is minus the formation energy's slope in the strain, with the atoms' chemical potentials fixed. The relaxation volume is that energy's slope in the pressure, where 1 Å³ is 6.24 meV/GPa. It's the crystal's change of volume at a fixed number of sites. An atom's listed neighbours are only its nearest, and may leave out bonds that are over about a tenth longer. A charged defect's values depend on where its electrons go, and have the Fermi level tied to the valence band's top unless they name the conduction band. Where a strain splits either edge, dipoles and slopes take its mean. The barrier is the saddle's energy over the lowest form's, which needn't lie beside it, and leaves out the defect's formation. The migration dipole is the saddle's less the mean over the lowest form's orientations, and a positive migration volume means that pressure raises the barrier. Under biaxial strain the crystal is a film on the named plane with a free face, and under uniaxial stress a bar along the named direction with free sides, both by linear elasticity. Slopes are for the printed orientation under each equivalent plane or direction. The series takes at each sign the one that lowers the energy most, as if the defect could turn, and does so for the form and the saddle separately, so it gives the easiest copy of this hop, which needn't be enough for long-range travel. The barrier's slopes hold only while a strain splits the lowest form's orientations by less than kT.", "notes": ["The search for this path had a higher r²SCAN barrier in a larger supercell, so the barrier here, and any rate from it, probably depends on the cell's size.", "Another saddle on the path lay within 0.15 eV of this one, and could become the highest under strain.", "This charge needn't be the stable one at a given Fermi level.", "The series changes the barrier by more than the margin at which the search met another path's top. No such rival was strained, so at the larger strains this needn't be the barrier to travel.", "Without strain, one such path runs only along one line, or any equivalent one, and the search found none as low that spreads further."], "host_crystal": {"space_group": "I4_1/amd", "a_b_c_Å": {"r²SCAN": [6.581, 6.581, 5.971], "HSE06": [6.591, 6.591, 5.958], "PBEsol": [6.582, 6.582, 5.965]}, "volume_per_atom_Å3": {"r²SCAN": 10.78, "HSE06": 10.78, "PBEsol": 10.77}, "bulk_modulus_GPa": {"r²SCAN": 235, "HSE06": 231, "PBEsol": 226}, "elastic_constants_in_r²SCAN_GPa": {"C11": 448, "C12": 69, "C13": 156, "C33": 501, "C44": 117, "C66": 53}, "band_gap_eV": {"r²SCAN": 5.99, "HSE06": 7.24, "PBEsol": 5.37}, "gap_under_pressure_meV_per_GPa": {"r²SCAN": 24.8, "HSE06": 24.6, "PBEsol": 22.8}}, "lowest_form": {"charge": 4, "net_spin_μB": 0, "structure_in_r²SCAN": {"point_group_within_0.1_Å": "1", "in_words": "One Zr lies between the sites, with 2 O at 1.90 Å, 3 O at 2.17 to 2.22 Å, 1 O at 2.43 Å and 1 Si at 2.71 Å. One Si lies between the sites, with 4 O at 1.58 to 1.68 Å. A site of Si, which in the perfect crystal has 4 neighbours at a mean 1.62 Å, is empty, with 2 O at 1.59 to 1.71 Å and 2 O at 1.87 to 1.94 Å from its middle. The host's other largest moves are O by 0.50 Å, O by 0.41 Å, O by 0.41 Å and O by 0.41 Å.", "nearest_atoms_Å": ["Si 1.12 1.24 0.13", "Zr -0.95 -1.17 -0.23", "O -0.01 1.20 1.24", "O 1.02 0.06 -0.95", "O 1.06 2.82 -0.42", "O 2.73 1.15 0.60", "O -0.04 -1.38 1.43", "O -1.53 0.35 -1.21", "O -1.33 -3.31 -0.30", "O -0.20 -1.98 -2.11", "O -3.05 -1.23 0.50", "Si -0.08 -3.46 -1.38"]}, "Bader_charges_and_volumes_in_r²SCAN": "Zr +2.57 e and 10.1 Å³; Si +3.31 e and 2.7 Å³; the perfect host's Hf +2.81 e and 9.4 Å³; the perfect host's O -1.53 e and 13.1 Å³; the perfect host's Si +3.32 e and 2.8 Å³", "elastic_dipole_eV": {"r²SCAN": [19.8, 27.9, 37.6, -1.8, 3.4, -3.8], "HSE06": [19.5, 27.8, 38.5, -1.7, 3.4, -3.7], "PBEsol": [17.9, 25.6, 35.3, -1.4, 3.2, -3.8]}, "relaxation_volume_Å3": {"r²SCAN": 18.4, "HSE06": 18.6, "PBEsol": 17.6}, "relaxation_volume_with_the_Fermi_level_at_the_conduction_band_Å3": {"r²SCAN": 34.3, "HSE06": 34.4, "PBEsol": 32.2}}, "saddle": {"charge": 4, "net_spin_μB": 0, "structure_in_r²SCAN": {"point_group_within_0.1_Å": "2", "in_words": "One Zr lies between the sites, with 4 O at 2.00 to 2.04 Å, 2 O at 2.29 Å, 1 Si at 2.65 Å, 1 Hf at 2.83 Å and 1 Si at 2.90 Å. The host's other largest moves are Hf by 0.48 Å, O by 0.42 Å, O by 0.42 Å and Si by 0.35 Å.", "nearest_atoms_Å": ["Zr 0.00 0.00 0.00", "O -0.50 1.90 -0.39", "O 1.90 -0.50 0.40", "O -1.79 -0.43 0.88", "O -0.44 -1.79 -0.86", "O 1.43 0.47 -1.72", "O 0.47 1.42 1.73", "Si -1.88 -1.88 0.01", "O -1.51 0.32 -2.17", "O 0.32 -1.52 2.19", "Hf 2.01 2.00 0.00", "Si -1.77 1.76 -1.48"]}, "Bader_charges_and_volumes_in_r²SCAN": "Zr +2.53 e and 9.4 Å³", "elastic_dipole_eV": {"r²SCAN": [33.4, 33.4, 16.7, -2.4, 2.4, -2.4], "HSE06": [33.6, 33.6, 16.8, -2.5, 2.5, -2.6], "PBEsol": [30.0, 30.0, 16.4, -2.6, 2.6, -2.3]}, "relaxation_volume_Å3": {"r²SCAN": 20.2, "HSE06": 20.8, "PBEsol": 19.1}, "relaxation_volume_with_the_Fermi_level_at_the_conduction_band_Å3": {"r²SCAN": 36.1, "HSE06": 36.6, "PBEsol": 33.7}}, "hop": {"largest_moves_between_its_ends": "Zr by (-0.1, 0.1, -0.7) Å", "barrier_eV": {"r²SCAN": 1.23, "HSE06": 1.25, "PBEsol": 1.15}, "migration_dipole_eV": {"r²SCAN": [9.4, 9.4, -21.0, -2.4, 2.4, -2.4], "HSE06": [9.9, 9.9, -21.8, -2.5, 2.5, -2.6], "PBEsol": [8.2, 8.2, -19.0, -2.6, 2.6, -2.3]}, "migration_volume_Å3": {"r²SCAN": 1.7, "HSE06": 2.1, "PBEsol": 1.4}, "slopes_of_the_barrier": {"meV_per_%_of_biaxial_strain": {"(0 0 1)": {"r²SCAN": -319, "HSE06": -331, "PBEsol": -282}}, "meV_per_%_of_strain_under_uniaxial_stress": {"[1 0 0], [0 1 0]": {"r²SCAN": -151, "HSE06": -157, "PBEsol": -133}}}, "classical_rates_with_an_assumed_prefactor_of_1e13_per_s": {"at_400_°C": {"log10_of_hops_per_s": {"r²SCAN": 3.8, "HSE06": 3.7, "PBEsol": 4.4}, "factor_at_1_GPa_of_pressure": {"r²SCAN": 0.83, "HSE06": 0.8, "PBEsol": 0.86}, "range_of_the_methods_in_decades": 0.7}}}, "agreement_of_the_methods": "Each of the defect's volumes and slopes has 3 methods. Of the 7 that aren't close to zero, they agree on every sign, and their range is a median 8% of the largest size.", "series_in_r²SCAN": {"hydrostatic_pressure": {"volume_change_%": [-1.5, 0.0, 1.5], "pressure_GPa": [3.67, 0.0, -3.39], "lowest_form": {"mean_distance_from_Zr_to_its_2_nearest_O_Å": [1.896, 1.9, 1.905]}, "saddle": {"mean_distance_from_Zr_to_its_4_nearest_O_Å": [2.02, 2.021, 2.022]}, "barrier_eV": [1.269, 1.233, 1.193]}, "biaxial_strain_on_(0 0 1)": {"strain_%": [-2.0, -1.0, 0.0, 1.0, 2.0], "stress_GPa": [-9.27, -4.41, 0.0, 3.98, 7.53], "volume_change_per_unit_strain": 1.38, "lowest_form": {"mean_distance_from_Zr_to_its_2_nearest_O_Å": [1.9, 1.9, 1.9, 1.901, 1.902]}, "saddle": {"mean_distance_from_Zr_to_its_4_nearest_O_Å": [2.012, 2.017, 2.021, 2.027, 2.039]}, "barrier_eV": [1.82, 1.538, 1.233, 0.893, 0.502]}, "uniaxial_stress_along_[1 0 0]_unless_another_is_named": {"strain_%": [-1.0, 0.0, 1.0], "stress_GPa": [-4.13, 0.0, 3.83], "volume_change_per_unit_strain": 0.65, "lowest_form": {"direction": ["[1 0 0]", null, "[0 1 0]"], "mean_distance_from_Zr_to_its_2_nearest_O_Å": [1.901, 1.9, 1.901]}, "saddle": {"mean_distance_from_Zr_to_its_4_nearest_O_Å": [2.019, 2.021, 2.025]}, "barrier_eV": [1.42, 1.233, 1.106]}}, "run_times": ["r²SCAN relaxation and search for lower states of the perfect supercell, in the DFT code (180 atoms): 201 s on 16 vCPUs (AMD EPYC).", "r²SCAN relaxation and search for lower states, in the DFT code (181 atoms): 333 s on 16 vCPUs (AMD EPYC 9755).", "r²SCAN relaxations and searches for lower states under strain of the perfect supercell, in the DFT code, 4 runs (180 atoms): 239 to 641 s each on 16 vCPUs (AMD EPYC).", "r²SCAN relaxations and searches for lower states under strain, in the DFT code (181 atoms): 2,281 s on 16 vCPUs (AMD EPYC 9755).", "r²SCAN saddle search and search for lower states, in the DFT code (181 atoms): 1,367 s on 16 vCPUs (Intel Xeon Platinum 8488C).", "r²SCAN saddle searches and searches for lower states under strain, in the DFT code (181 atoms): 2,803 s on 16 vCPUs (Intel Xeon Platinum 8488C).", "HSE06 relaxation and search for lower states of the perfect supercell, in the DFT code (180 atoms): 38 s on one H200.", "HSE06 relaxation and search for lower states, in the DFT code (181 atoms): 46 s on one H100.", "HSE06 saddle search and search for lower states, in the DFT code (181 atoms): 42 s on one H100.", "PBEsol relaxation and search for lower states of the perfect supercell, in the DFT code (180 atoms): 111 s on 8 vCPUs (AMD EPYC).", "PBEsol relaxation and search for lower states, in the DFT code (181 atoms): 253 s on 8 vCPUs (AMD EPYC 9755).", "PBEsol saddle search and search for lower states, in the DFT code (181 atoms): 258 s on 8 vCPUs (AMD EPYC 9755)."]}